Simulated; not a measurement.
{"material": "amorphous SiO₂/largely crystalline HfO₂ with an oxide layer of 75% Mo and 25% Ge", "family": "dipole layers between amorphous silica and largely crystalline hafnia", "design": {"dopant": "Ge", "codopant": "Mo", "share": 75}, "added_cations_1e14_per_cm2": {"Ge": 1.81, "Mo": 5.44}, "method": "Learned potentials made this structure. NEP89 quenched the two films, and PET-MAD relaxed them, and then, with every mass set to 25 u, melted the middle of the stack at 5000 K, held it at 3200 K for 4.5 ps, cooled it to 1400 K in 9 ps and then to 100 K, and relaxed it. r²SCAN at 500 eV (PAW, Γ point, dipole correction) then relaxed it for up to 12 steps, towards 0.12 eV/Å. Atoms tagged 0 stayed where the potentials put them, and those tagged 2 moved as one body. The undoped stacks' and crystalline oxides' values were calculated beforehand in the DFT code, with the same PAW files. A threshold shift is the vacuum step of a blank, which is the same stack with a layer of HfO₂, less this stack's.", "check_against_measurements": "This method missed its check: for six elements, differences between mean shifts were 0.32 V off, where 0.25 was allowed and predicting no change gives 0.44. That supports a large change's direction, and not its size. The other quantities are unchecked. No measured shift was compared for Ge. No measured shift was compared for Mo.", "limits": "There is no silicon channel, gate metal or fixed charge, and the layer was put at the interface by hand. The potentials have no explicit long-range electrostatics. PET-MAD's energies favour large dipoles more than r²SCAN's do, so it probably exaggerates differences between layers. The slab's free faces can set its gap. The melt's height is fixed by an assumed volume for each oxide, which the added thickness mostly repeats.", "note": "This is one small glass. Its step scatters from glass to glass by 0.6 to 1.2 V, depending on the layer, so only the mean of many is a prediction. A state's shares are as the DFT code divides it among the atoms, and another division would give other shares.", "zero_of_the_shifts": "The blank only adds HfO₂ to HfO₂, which should shift nothing, yet its vacuum step lies 0.26 ± 0.05 V from that of the stack with no layer, for an unknown cause. So the zero of these shifts is unsure by about that much, and those from the blank were mostly more negative than the measured ones. This layer's mean shift is negative from the blank and positive from the stack with no layer, so the calculation doesn't show which way it moves a threshold.", "threshold_shift_of_all_cells_V": {"mean": -0.179, "standard_error": 0.084, "cells": 123, "mean_from_the_stack_with_no_layer": 0.086}, "r2SCAN": {"vacuum_step_hafnia_less_silica_eV": -1.258, "slab_gap_eV": 1.917, "highest_filled_state_shares": {"O": 0.94, "Si": 0.0, "Hf": 0.06, "Mo": 0.0, "Ge": 0.0}, "lowest_empty_state_shares": {"O": 0.38, "Si": 0.0, "Hf": 0.04, "Mo": 0.57, "Ge": 0.0}, "threshold_shift_V": -0.419, "largest_force_left_eV_per_angstrom": 0.108, "dopants": {"Ge": {"effective_coordination_number": 3.91, "oxygen_bond_angstrom": 1.746, "share_of_its_oxygens_on_Si": 0.5, "share_of_its_oxygens_on_Hf": 0.38}, "Mo": {"effective_coordination_number": 4.08, "oxygen_bond_angstrom": 1.796, "share_of_its_oxygens_on_Si": 0.04, "share_of_its_oxygens_on_Hf": 0.64}}, "Si_O_Si_bridges": 45, "oxygens_on_one_Si": 6, "O_O_bonds": 0}, "structure_from_the_learned_potentials": {"cell_angstrom": [10.5, 10.5, 30.0], "elements": "O O O O Si O O Si Si Si O O Si O O O O Si Si O O O O O Si Si O Si O O O O O Si Si Si O Si Si Si Si O O O O O O Si O O O O O O O O O O Si Si Si O O Si O O Si O O O Si O O O Hf O O Hf O O O Hf O O Hf O Hf Hf O O O O Hf Hf Hf O O O Hf Hf O O O O O O O Hf Hf Hf Hf O O Hf Hf O O O O Hf O O Hf Hf O Hf O Hf O O O Hf O O O O O O Hf O O O O O O Mo O Ge O O O O O Mo O O O Ge O O O O O Mo O Mo O O Mo O O Mo O O", "tags": "010010111110011101101110100110101000000001110010011010100001000001101110212112121222212221121112211222222211111112221111121121121212121222221211111111111111111111111111111111", "positions_angstrom": [[6.782, 2.084, 7.316], [8.513, 8.812, 10.445], [2.41, 1.189, 8.114], [6.141, 0.869, 5.077], [0.83, 6.566, 13.444], [6.708, 7.78, 6.345], [3.788, 4.395, 12.492], [1.572, 1.285, 12.287], [10.454, 5.203, 9.607], [8.336, 10.211, 11.209], [0.737, 2.689, 12.317], [4.824, 8.987, 5.198], [7.979, 6.825, 6.763], [4.977, 2.075, 11.778], [4.864, 6.147, 9.538], [1.325, 4.79, 10.458], [10.348, 5.186, 7.998], [2.748, 0.349, 9.533], [8.587, 7.419, 9.699], [9.706, 1.882, 7.719], [2.096, 1.203, 10.755], [8.902, 10.052, 12.712], [9.98, 6.692, 10.058], [5.014, 4.557, 7.514], [5.489, 0.849, 10.829], [10.426, 5.354, 6.383], [1.465, 5.712, 5.931], [0.347, 4.111, 11.642], [2.134, 9.391, 9.158], [2.702, 5.34, 8.209], [9.59, 4.116, 10.547], [10.083, 3.88, 5.826], [2.63, 1.314, 13.595], [9.359, 0.531, 8.553], [7.016, 2.098, 5.704], [4.957, 0.007, 5.805], [5.346, 5.989, 5.255], [6.513, 0.741, 8.173], [1.21, 9.049, 7.837], [5.143, 7.518, 5.865], [9.977, 2.309, 6.172], [7.346, 6.572, 10.287], [0.866, 10.372, 12.559], [0.149, 5.249, 12.782], [9.336, 6.486, 5.888], [7.905, 10.429, 8.192], [4.229, 0.034, 10.184], [2.366, 6.455, 7.082], [0.948, 1.643, 5.838], [6.727, 0.005, 11.447], [6.147, 1.497, 9.526], [7.331, 5.355, 6.952], [10.484, 7.946, 13.27], [8.602, 1.874, 5.364], [4.001, 3.679, 9.891], [1.222, 7.476, 7.627], [6.362, 3.542, 5.303], [3.753, 7.246, 6.728], [2.174, 0.802, 6.518], [5.928, 6.058, 10.76], [5.979, 4.816, 6.233], [10.334, 9.829, 8.112], [5.356, 10.391, 7.402], [4.13, 4.898, 8.83], [1.809, 9.721, 6.489], [5.175, 6.892, 11.948], [4.708, 3.62, 11.367], [3.577, 0.885, 5.697], [9.196, 0.735, 10.202], [2.38, 9.503, 20.851], [10.272, 9.566, 13.456], [8.545, 7.534, 8.083], [7.583, 5.611, 23.097], [1.029, 1.996, 19.086], [2.331, 6.73, 23.394], [2.324, 6.941, 21.252], [2.415, 4.156, 21.057], [9.333, 1.478, 23.395], [9.469, 9.545, 21.286], [7.581, 8.137, 22.905], [3.752, 3.987, 18.932], [4.081, 4.146, 24.494], [4.073, 2.89, 22.91], [5.832, 8.102, 24.856], [2.331, 1.481, 23.395], [4.243, 6.597, 19.504], [5.833, 6.728, 23.388], [4.081, 9.395, 24.491], [2.334, 5.296, 24.923], [6.254, 7.523, 16.594], [0.678, 7.074, 19.296], [0.578, 8.136, 22.907], [7.79, 8.629, 20.849], [10.359, 10.1, 17.048], [3.983, 2.948, 20.715], [5.835, 5.294, 24.917], [0.58, 2.887, 22.912], [1.228, 8.222, 16.745], [7.462, 3.033, 20.764], [5.832, 1.479, 23.393], [9.332, 2.851, 24.865], [2.329, 8.103, 24.863], [5.832, 0.043, 24.92], [2.333, 0.045, 24.921], [4.081, 0.364, 23.101], [7.581, 2.887, 22.909], [8.665, 8.992, 17.1], [5.991, 0.434, 19.456], [2.239, 5.57, 19.568], [0.663, 2.928, 20.75], [3.981, 8.205, 20.807], [3.5, 9.301, 18.552], [4.097, 1.483, 19.085], [0.581, 9.392, 24.492], [7.582, 9.391, 24.49], [9.332, 0.041, 24.922], [2.382, 1.608, 21.212], [3.61, 9.624, 15.501], [5.867, 7.023, 21.308], [9.396, 5.938, 19.221], [9.303, 7.047, 21.098], [7.582, 0.362, 23.103], [5.056, 3.083, 17.676], [2.214, 0.456, 19.363], [9.331, 8.1, 24.86], [0.538, 8.474, 20.758], [1.841, 5.443, 17.588], [7.583, 4.145, 24.49], [5.839, 1.725, 21.264], [9.331, 5.294, 24.919], [5.996, 5.192, 18.068], [0.582, 4.143, 24.496], [5.591, 4.365, 20.818], [5.831, 2.854, 24.861], [6.802, 5.338, 15.119], [0.582, 0.36, 23.102], [0.584, 5.609, 23.103], [2.33, 2.854, 24.867], [9.334, 6.728, 23.39], [4.073, 8.139, 22.907], [9.259, 2.226, 21.133], [4.081, 5.613, 23.102], [0.284, 4.692, 19.947], [1.65, 2.723, 15.679], [6.806, 2.891, 16.473], [6.982, 9.17, 16.513], [9.286, 1.266, 17.107], [0.734, 6.401, 16.685], [3.782, 7.194, 16.836], [5.959, 10.317, 17.46], [6.591, 2.42, 18.996], [7.73, 10.141, 19.541], [9.609, 6.344, 17.238], [6.089, 5.858, 19.759], [8.882, 3.955, 18.277], [4.42, 6.501, 14.455], [4.155, 1.863, 16.196], [3.865, 6.132, 12.83], [6.069, 4.502, 11.239], [5.549, 9.467, 20.736], [1.88, 0.341, 16.914], [7.4, 7.15, 19.278], [1.051, 6.182, 14.991], [3.034, 8.73, 16.877], [10.401, 10.004, 15.001], [5.411, 5.9, 15.854], [0.559, 9.779, 18.97], [7.015, 9.708, 14.927], [8.567, 2.946, 16.855], [2.294, 6.834, 12.733], [7.804, 4.956, 20.282], [2.621, 1.386, 15.483], [9.353, 3.645, 15.543], [4.47, 4.448, 16.226]]}, "structure_after_r2SCAN": {"cell_angstrom": [10.5, 10.5, 30.0], "elements": "O O O O Si O O Si Si Si O O Si O O O O Si Si O O O O O Si Si O Si O O O O O Si Si Si O Si Si Si Si O O O O O O Si O O O O O O O O O O Si Si Si O O Si O O Si O O O Si O O O Hf O O Hf O O O Hf O O Hf O Hf Hf O O O O Hf Hf Hf O O O Hf Hf O O O O O O O Hf Hf Hf Hf O O Hf Hf O O O O Hf O O Hf Hf O Hf O Hf O O O Hf O O O O O O Hf O O O O O O Mo O Ge O O O O O Mo O O O Ge O O O O O Mo O Mo O O Mo O O Mo O O", "tags": "010010111110011101101110100110101000000001110010011010100001000001101110212112121222212221121112211222222211111112221111121121121212121222221211111111111111111111111111111111", "positions_angstrom": [[6.782, 2.084, 7.316], [8.543, 8.834, 10.465], [2.41, 1.189, 8.114], [6.141, 0.869, 5.077], [0.717, 6.544, 13.318], [6.708, 7.78, 6.345], [3.723, 4.396, 12.432], [1.421, 1.265, 12.11], [10.391, 5.201, 9.593], [8.325, 10.234, 11.218], [0.518, 2.62, 12.209], [4.824, 8.987, 5.198], [7.979, 6.825, 6.763], [4.983, 2.092, 11.777], [4.854, 6.155, 9.525], [1.228, 4.72, 10.445], [10.348, 5.186, 7.998], [2.75, 0.353, 9.511], [8.573, 7.443, 9.705], [9.706, 1.882, 7.719], [2.069, 1.293, 10.644], [8.866, 10.1, 12.747], [9.957, 6.698, 10.058], [5.014, 4.557, 7.514], [5.473, 0.858, 10.833], [10.426, 5.354, 6.383], [1.465, 5.712, 5.931], [0.182, 4.071, 11.581], [2.142, 9.39, 9.152], [2.702, 5.34, 8.209], [9.453, 4.134, 10.469], [10.083, 3.88, 5.826], [2.39, 1.263, 13.451], [9.359, 0.531, 8.553], [7.016, 2.098, 5.704], [4.957, 0.007, 5.805], [5.346, 5.989, 5.255], [6.513, 0.741, 8.173], [1.21, 9.049, 7.837], [5.143, 7.518, 5.865], [9.977, 2.309, 6.172], [7.307, 6.639, 10.3], [0.785, 10.29, 12.226], [-0.017, 5.235, 12.693], [9.336, 6.486, 5.888], [7.905, 10.429, 8.192], [4.205, 0.039, 10.212], [2.366, 6.455, 7.082], [0.948, 1.643, 5.838], [6.717, 0.011, 11.436], [6.123, 1.493, 9.519], [7.331, 5.355, 6.952], [10.412, 7.965, 13.237], [8.602, 1.874, 5.364], [4.012, 3.668, 9.872], [1.222, 7.476, 7.627], [6.362, 3.542, 5.303], [3.753, 7.246, 6.728], [2.174, 0.802, 6.518], [5.898, 6.09, 10.764], [5.979, 4.816, 6.233], [10.334, 9.829, 8.112], [5.356, 10.391, 7.402], [4.13, 4.898, 8.83], [1.809, 9.721, 6.489], [5.094, 6.912, 11.926], [4.696, 3.628, 11.359], [3.577, 0.885, 5.697], [9.181, 0.753, 10.201], [1.948, 9.284, 20.644], [10.31, 9.591, 13.321], [8.545, 7.534, 8.083], [7.165, 5.396, 22.836], [0.59, 1.742, 18.849], [1.913, 6.515, 23.133], [1.933, 6.732, 20.998], [1.998, 3.93, 20.801], [8.915, 1.264, 23.134], [8.99, 9.321, 21.012], [7.163, 7.922, 22.644], [3.406, 3.768, 18.709], [3.663, 3.932, 24.233], [3.655, 2.675, 22.65], [5.414, 7.888, 24.596], [1.913, 1.266, 23.134], [3.856, 6.372, 19.293], [5.415, 6.514, 23.128], [3.662, 9.181, 24.231], [1.916, 5.081, 24.663], [5.978, 7.367, 16.464], [0.275, 6.859, 19.068], [0.16, 7.922, 22.647], [7.341, 8.366, 20.567], [10.049, 10.022, 16.916], [3.589, 2.724, 20.47], [5.416, 5.08, 24.657], [0.161, 2.672, 22.652], [0.897, 8.093, 16.614], [7.037, 2.795, 20.506], [5.414, 1.264, 23.133], [8.914, 2.637, 24.605], [1.911, 7.888, 24.602], [5.413, -0.172, 24.66], [1.914, -0.17, 24.661], [3.663, 0.149, 22.841], [7.163, 2.672, 22.649], [8.417, 8.945, 16.457], [5.586, 0.17, 19.15], [1.845, 5.361, 19.353], [0.242, 2.714, 20.488], [3.569, 8.024, 20.538], [3.219, 9.088, 18.442], [3.702, 1.26, 18.851], [0.163, 9.177, 24.232], [7.164, 9.176, 24.23], [8.914, -0.173, 24.661], [1.978, 1.404, 20.963], [3.179, 9.466, 15.292], [5.506, 6.805, 21.031], [8.994, 5.723, 18.92], [8.888, 6.815, 20.832], [7.164, 0.147, 22.843], [4.633, 2.843, 17.396], [1.836, 0.243, 19.162], [8.913, 7.885, 24.599], [0.092, 8.265, 20.526], [1.512, 5.264, 17.377], [7.165, 3.93, 24.229], [5.428, 1.484, 20.993], [8.913, 5.079, 24.659], [5.602, 5.019, 17.799], [0.164, 3.929, 24.236], [5.212, 4.134, 20.606], [5.413, 2.64, 24.601], [6.476, 5.136, 14.996], [0.164, 0.146, 22.842], [0.166, 5.394, 22.843], [1.912, 2.639, 24.606], [8.916, 6.513, 23.13], [3.655, 7.924, 22.647], [8.84, 2.005, 20.866], [3.663, 5.398, 22.842], [-0.139, 4.446, 19.632], [1.032, 2.351, 15.558], [6.352, 2.635, 16.177], [6.624, 9.026, 16.2], [8.909, 1.14, 16.828], [0.442, 6.279, 16.5], [3.454, 7.066, 16.68], [5.551, 10.177, 17.105], [6.222, 2.155, 18.723], [7.281, 9.749, 19.094], [9.289, 6.224, 16.957], [5.69, 5.618, 19.527], [8.447, 3.881, 17.823], [4.196, 6.48, 14.377], [3.591, 1.677, 16.025], [3.742, 6.138, 12.727], [6.044, 4.538, 11.251], [5.187, 9.255, 20.521], [1.61, 0.087, 16.943], [7.012, 6.882, 19.011], [0.954, 6.13, 14.849], [2.695, 8.595, 16.721], [10.704, 10.184, 14.801], [5.109, 5.715, 15.759], [0.106, 9.582, 18.793], [6.42, 9.399, 14.583], [8.126, 2.776, 16.481], [2.156, 6.8, 12.563], [7.415, 4.694, 19.99], [2.094, 1.097, 15.3], [8.843, 3.384, 15.087], [4.106, 4.263, 15.98]]}, "run_times": ["melt and quench of 2 cells with the learned potential PET-MAD, 64 runs (174 atoms): 3,781 to 7,024 s each on 4 vCPUs (AMD EPYC, Intel Xeon).", "r²SCAN relaxation, 128 runs (174 atoms): 132 to 1,080 s each on 16 vCPUs (AMD EPYC, Intel Xeon).", "HSE06 single point, 3 runs (174 atoms): 662 to 1,084 s each on 16 vCPUs (AMD EPYC, Intel Xeon)."]}